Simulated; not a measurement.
{"series": "A free film of polar orthorhombic (Pca2₁) ZrO2 with (111) faces, 8 layers of cations thick, at its crystal's own lattice", "what_changes": "what cancels the polarisation's bound charge", "about": "These values are gathered from the members' own records, and the series may have further members that aren't given here. A pair of members is compared in the methods that have both. The methods disagree on it if two put it in opposite orders, each by more than any stated margin, and it's otherwise too close to tell if one is within that margin. Signs are counted likewise. A percentage is null where the mean size is within the margin. Agreement between methods doesn't show that they're right.", "quantities": [{"quantity": "the film's gap, in eV", "methods_and_checks": [{"for": ["nothing"], "about": "Single points, in VASP unless another code is named, on r²SCAN+rVV10 structures that the learned potential PET-MAD searched, at 0 K with static nuclei. One-shot HSE06 is HSE06's energy and levels on r²SCAN+rVV10's orbitals, without self-consistency. The crystals' ionisation energies in HSE06, one-shot or self-consistent, against 9 from photoemission on oxides and GaN: 7% off on average (our mark is 10%), and 3 are too large in size; the changes between them are 71% off (mark 50%), and 24 of 27 go the right way. This missed our marks. A search with twice the effort, from another seed, found a lower form, by over 0.02 J/m², in 0 of 40 bare films that keep their phase. The largest gain was 0.00 J/m², or 0% of their mean surface energy. The records give the forms so found, but a film with no such start may have missed as much. One-shot gaps are wider than self-consistent ones by 10% in TiO2, 32% in CeO2, and within 5% of them in our other compounds that had both."}, {"for": ["1 × (F⁻ added on the polarisation's positive face and O replaced by F on its negative one)"], "about": "Single points, in VASP unless another code is named, on r²SCAN+rVV10 structures that the learned potential PET-MAD searched, at 0 K with static nuclei. One-shot HSE06 is HSE06's energy and levels on r²SCAN+rVV10's orbitals, without self-consistency. The crystals' ionisation energies in HSE06, one-shot or self-consistent, against 9 from photoemission on oxides and GaN: 7% off on average (our mark is 10%), and 3 are too large in size; the changes between them are 71% off (mark 50%), and 24 of 27 go the right way. This missed our marks. A search with twice the effort, from another seed, found a lower form, by over 0.02 J/m², in 3 of 34 films with an ending or moved ions that keep their phase. The largest gain was 0.09 J/m², or 8% of their mean surface energy. The records give the forms so found, but a film with no such start may have missed as much. One-shot gaps are wider than self-consistent ones by 10% in TiO2, 32% in CeO2, and within 5% of them in our other compounds that had both."}, {"for": ["1 × (OH⁻ added on the polarisation's positive face and H⁺ added on its negative one)"], "about": "Single points, in VASP unless another code is named, on r²SCAN+rVV10 structures that the learned potential PET-MAD searched, at 0 K with static nuclei. One-shot HSE06 is HSE06's energy and levels on r²SCAN+rVV10's orbitals, without self-consistency. The crystals' ionisation energies in HSE06, one-shot or self-consistent, against 9 from photoemission on oxides and GaN: 7% off on average (our mark is 10%), and 3 are too large in size; the changes between them are 71% off (mark 50%), and 24 of 27 go the right way. This missed our marks. A search with twice the effort, from another seed, found a lower form, by over 0.02 J/m², in 3 of 34 films with an ending or moved ions that keep their phase. The largest gain was 0.09 J/m², or 8% of their mean surface energy. The records give the forms so found, but a film with no such start may have missed as much. With hydrogen on the faces, the levels depend on which of several nearly tied arrangements is lowest. In 33 of our first 94 watered films with several forms, those within 0.1 eV of each other differed by over 0.5 eV in the vacuum's step, and by up to 1.9 eV, or 30% of an ionisation energy. One-shot gaps are wider than self-consistent ones by 10% in TiO2, 32% in CeO2, and within 5% of them in our other compounds that had both."}], "members": [{"member": "nothing", "note": "Its faces have over 11 μC/cm² of uncancelled charge.", "r²SCAN+rVV10": 1.77, "one-shot HSE06": 2.98}, {"member": "1 × (F⁻ added on the polarisation's positive face and O replaced by F on its negative one)", "r²SCAN+rVV10": 4.11, "one-shot HSE06": 5.34}, {"member": "1 × (OH⁻ added on the polarisation's positive face and H⁺ added on its negative one)", "r²SCAN+rVV10": 3.97, "one-shot HSE06": 5.21}], "agreement": {"margin": 0.05, "one-shot HSE06 against r²SCAN+rVV10": {"on_each_member's_sign": {"agree": 3, "disagree": 0}, "on_each_pair's_order": {"agree": 3, "disagree": 0}, "mean_difference": 1.23, "mean_absolute_difference_as_percent_of_the_mean_size": 37.4, "mean_absolute_difference_in_changes_between_members_as_percent_of_their_mean_size": 1.3}}}, {"quantity": "the crystal's ionisation energy through the film's faces, as their mean, in eV", "methods_and_checks": [{"for": ["nothing"], "about": "Single points, in VASP unless another code is named, on r²SCAN+rVV10 structures that the learned potential PET-MAD searched, at 0 K with static nuclei. One-shot HSE06 is HSE06's energy and levels on r²SCAN+rVV10's orbitals, without self-consistency. The crystals' ionisation energies in HSE06, one-shot or self-consistent, against 9 from photoemission on oxides and GaN: 7% off on average (our mark is 10%), and 3 are too large in size; the changes between them are 71% off (mark 50%), and 24 of 27 go the right way. This missed our marks. A search with twice the effort, from another seed, found a lower form, by over 0.02 J/m², in 0 of 40 bare films that keep their phase. The largest gain was 0.00 J/m², or 0% of their mean surface energy. The records give the forms so found, but a film with no such start may have missed as much. One-shot gaps are wider than self-consistent ones by 10% in TiO2, 32% in CeO2, and within 5% of them in our other compounds that had both."}, {"for": ["1 × (F⁻ added on the polarisation's positive face and O replaced by F on its negative one)"], "about": "Single points, in VASP unless another code is named, on r²SCAN+rVV10 structures that the learned potential PET-MAD searched, at 0 K with static nuclei. One-shot HSE06 is HSE06's energy and levels on r²SCAN+rVV10's orbitals, without self-consistency. The crystals' ionisation energies in HSE06, one-shot or self-consistent, against 9 from photoemission on oxides and GaN: 7% off on average (our mark is 10%), and 3 are too large in size; the changes between them are 71% off (mark 50%), and 24 of 27 go the right way. This missed our marks. A search with twice the effort, from another seed, found a lower form, by over 0.02 J/m², in 3 of 34 films with an ending or moved ions that keep their phase. The largest gain was 0.09 J/m², or 8% of their mean surface energy. The records give the forms so found, but a film with no such start may have missed as much. One-shot gaps are wider than self-consistent ones by 10% in TiO2, 32% in CeO2, and within 5% of them in our other compounds that had both."}, {"for": ["1 × (OH⁻ added on the polarisation's positive face and H⁺ added on its negative one)"], "about": "Single points, in VASP unless another code is named, on r²SCAN+rVV10 structures that the learned potential PET-MAD searched, at 0 K with static nuclei. One-shot HSE06 is HSE06's energy and levels on r²SCAN+rVV10's orbitals, without self-consistency. The crystals' ionisation energies in HSE06, one-shot or self-consistent, against 9 from photoemission on oxides and GaN: 7% off on average (our mark is 10%), and 3 are too large in size; the changes between them are 71% off (mark 50%), and 24 of 27 go the right way. This missed our marks. A search with twice the effort, from another seed, found a lower form, by over 0.02 J/m², in 3 of 34 films with an ending or moved ions that keep their phase. The largest gain was 0.09 J/m², or 8% of their mean surface energy. The records give the forms so found, but a film with no such start may have missed as much. With hydrogen on the faces, the levels depend on which of several nearly tied arrangements is lowest. In 33 of our first 94 watered films with several forms, those within 0.1 eV of each other differed by over 0.5 eV in the vacuum's step, and by up to 1.9 eV, or 30% of an ionisation energy. One-shot gaps are wider than self-consistent ones by 10% in TiO2, 32% in CeO2, and within 5% of them in our other compounds that had both."}], "members": [{"member": "nothing", "note": "Its faces have over 11 μC/cm² of uncancelled charge."}, {"member": "1 × (F⁻ added on the polarisation's positive face and O replaced by F on its negative one)", "r²SCAN+rVV10": 7.27, "one-shot HSE06": 8.01}, {"member": "1 × (OH⁻ added on the polarisation's positive face and H⁺ added on its negative one)", "r²SCAN+rVV10": 6.66, "one-shot HSE06": 7.4}], "agreement": {"margin": 0.05, "one-shot HSE06 against r²SCAN+rVV10": {"on_each_member's_sign": {"agree": 2, "disagree": 0}, "on_each_pair's_order": {"agree": 1, "disagree": 0}, "mean_difference": 0.74, "mean_absolute_difference_as_percent_of_the_mean_size": 10.6, "mean_absolute_difference_in_changes_between_members_as_percent_of_their_mean_size": 0.0}}}, {"quantity": "the mean surface stress, in N/m", "methods_and_checks": [{"for": ["nothing"], "about": "Single points, in VASP unless another code is named, on r²SCAN+rVV10 structures that the learned potential PET-MAD searched, at 0 K with static nuclei. One-shot HSE06 is HSE06's energy and levels on r²SCAN+rVV10's orbitals, without self-consistency. It hasn't been checked against measurements. A search with twice the effort, from another seed, found a lower form, by over 0.02 J/m², in 0 of 40 bare films that keep their phase. The largest gain was 0.00 J/m², or 0% of their mean surface energy. The records give the forms so found, but a film with no such start may have missed as much."}, {"for": ["1 × (F⁻ added on the polarisation's positive face and O replaced by F on its negative one)", "1 × (OH⁻ added on the polarisation's positive face and H⁺ added on its negative one)"], "about": "Single points, in VASP unless another code is named, on r²SCAN+rVV10 structures that the learned potential PET-MAD searched, at 0 K with static nuclei. One-shot HSE06 is HSE06's energy and levels on r²SCAN+rVV10's orbitals, without self-consistency. It hasn't been checked against measurements. A search with twice the effort, from another seed, found a lower form, by over 0.02 J/m², in 3 of 34 films with an ending or moved ions that keep their phase. The largest gain was 0.09 J/m², or 8% of their mean surface energy. The records give the forms so found, but a film with no such start may have missed as much."}], "members": [{"member": "nothing", "note": "Its faces have over 11 μC/cm² of uncancelled charge."}, {"member": "1 × (F⁻ added on the polarisation's positive face and O replaced by F on its negative one)", "r²SCAN+rVV10": 4.01}, {"member": "1 × (OH⁻ added on the polarisation's positive face and H⁺ added on its negative one)", "r²SCAN+rVV10": 3.97}]}, {"quantity": "the vacuum's level beside the polarisation's negative face, over that beside its positive one, in eV", "methods_and_checks": [{"for": ["nothing"], "about": "Single points, in VASP unless another code is named, on r²SCAN+rVV10 structures that the learned potential PET-MAD searched, at 0 K with static nuclei. One-shot HSE06 is HSE06's energy and levels on r²SCAN+rVV10's orbitals, without self-consistency. It hasn't been checked against measurements. A search with twice the effort, from another seed, found a lower form, by over 0.02 J/m², in 0 of 40 bare films that keep their phase. The largest gain was 0.00 J/m², or 0% of their mean surface energy. The records give the forms so found, but a film with no such start may have missed as much."}, {"for": ["1 × (F⁻ added on the polarisation's positive face and O replaced by F on its negative one)"], "about": "Single points, in VASP unless another code is named, on r²SCAN+rVV10 structures that the learned potential PET-MAD searched, at 0 K with static nuclei. One-shot HSE06 is HSE06's energy and levels on r²SCAN+rVV10's orbitals, without self-consistency. It hasn't been checked against measurements. A search with twice the effort, from another seed, found a lower form, by over 0.02 J/m², in 3 of 34 films with an ending or moved ions that keep their phase. The largest gain was 0.09 J/m², or 8% of their mean surface energy. The records give the forms so found, but a film with no such start may have missed as much."}, {"for": ["1 × (OH⁻ added on the polarisation's positive face and H⁺ added on its negative one)"], "about": "Single points, in VASP unless another code is named, on r²SCAN+rVV10 structures that the learned potential PET-MAD searched, at 0 K with static nuclei. One-shot HSE06 is HSE06's energy and levels on r²SCAN+rVV10's orbitals, without self-consistency. It hasn't been checked against measurements. A search with twice the effort, from another seed, found a lower form, by over 0.02 J/m², in 3 of 34 films with an ending or moved ions that keep their phase. The largest gain was 0.09 J/m², or 8% of their mean surface energy. The records give the forms so found, but a film with no such start may have missed as much. With hydrogen on the faces, the levels depend on which of several nearly tied arrangements is lowest. In 33 of our first 94 watered films with several forms, those within 0.1 eV of each other differed by over 0.5 eV in the vacuum's step, and by up to 1.9 eV, or 30% of an ionisation energy."}], "members": [{"member": "nothing", "note": "Its faces have over 11 μC/cm² of uncancelled charge.", "r²SCAN+rVV10": 2.56, "r²SCAN": 2.55, "PBEsol": 2.31, "LDA": 2.33}, {"member": "1 × (F⁻ added on the polarisation's positive face and O replaced by F on its negative one)", "r²SCAN+rVV10": -0.29, "r²SCAN": -0.29, "PBEsol": -0.24, "LDA": -0.23}, {"member": "1 × (OH⁻ added on the polarisation's positive face and H⁺ added on its negative one)", "r²SCAN+rVV10": -0.54, "r²SCAN": -0.54, "PBEsol": -0.49, "LDA": -0.49}], "agreement": {"margin": 0.05, "all methods": {"on_each_member's_sign": {"agree": 3, "disagree": 0}, "on_each_pair's_order": {"agree": 3, "disagree": 0}}, "r²SCAN against r²SCAN+rVV10": {"on_each_member's_sign": {"agree": 3, "disagree": 0}, "on_each_pair's_order": {"agree": 3, "disagree": 0}, "mean_difference": -0.00333, "mean_absolute_difference_as_percent_of_the_mean_size": 0.3, "mean_absolute_difference_in_changes_between_members_as_percent_of_their_mean_size": 0.3}, "PBEsol against r²SCAN+rVV10": {"on_each_member's_sign": {"agree": 3, "disagree": 0}, "on_each_pair's_order": {"agree": 3, "disagree": 0}, "mean_difference": -0.05, "mean_absolute_difference_as_percent_of_the_mean_size": 10.3, "mean_absolute_difference_in_changes_between_members_as_percent_of_their_mean_size": 9.7}, "LDA against r²SCAN+rVV10": {"on_each_member's_sign": {"agree": 3, "disagree": 0}, "on_each_pair's_order": {"agree": 3, "disagree": 0}, "mean_difference": -0.04, "mean_absolute_difference_as_percent_of_the_mean_size": 10.0, "mean_absolute_difference_in_changes_between_members_as_percent_of_their_mean_size": 9.4}}}, {"quantity": "the polar shift in the film's middle, as a percentage of the crystal's", "methods_and_checks": [{"for": ["nothing"], "about": "Single points, in VASP unless another code is named, on r²SCAN+rVV10 structures that the learned potential PET-MAD searched, at 0 K with static nuclei. One-shot HSE06 is HSE06's energy and levels on r²SCAN+rVV10's orbitals, without self-consistency. It hasn't been checked against measurements. A search with twice the effort, from another seed, found a lower form, by over 0.02 J/m², in 0 of 40 bare films that keep their phase. The largest gain was 0.00 J/m², or 0% of their mean surface energy. The records give the forms so found, but a film with no such start may have missed as much."}, {"for": ["1 × (F⁻ added on the polarisation's positive face and O replaced by F on its negative one)"], "about": "Single points, in VASP unless another code is named, on r²SCAN+rVV10 structures that the learned potential PET-MAD searched, at 0 K with static nuclei. One-shot HSE06 is HSE06's energy and levels on r²SCAN+rVV10's orbitals, without self-consistency. It hasn't been checked against measurements. A search with twice the effort, from another seed, found a lower form, by over 0.02 J/m², in 3 of 34 films with an ending or moved ions that keep their phase. The largest gain was 0.09 J/m², or 8% of their mean surface energy. The records give the forms so found, but a film with no such start may have missed as much."}, {"for": ["1 × (OH⁻ added on the polarisation's positive face and H⁺ added on its negative one)"], "about": "Single points, in VASP unless another code is named, on r²SCAN+rVV10 structures that the learned potential PET-MAD searched, at 0 K with static nuclei. One-shot HSE06 is HSE06's energy and levels on r²SCAN+rVV10's orbitals, without self-consistency. It hasn't been checked against measurements. A search with twice the effort, from another seed, found a lower form, by over 0.02 J/m², in 3 of 34 films with an ending or moved ions that keep their phase. The largest gain was 0.09 J/m², or 8% of their mean surface energy. The records give the forms so found, but a film with no such start may have missed as much. With hydrogen on the faces, the levels depend on which of several nearly tied arrangements is lowest. In 33 of our first 94 watered films with several forms, those within 0.1 eV of each other differed by over 0.5 eV in the vacuum's step, and by up to 1.9 eV, or 30% of an ionisation energy."}], "members": [{"member": "nothing", "note": "Its faces have over 11 μC/cm² of uncancelled charge.", "r²SCAN+rVV10": 72.0}, {"member": "1 × (F⁻ added on the polarisation's positive face and O replaced by F on its negative one)", "r²SCAN+rVV10": 103.0}, {"member": "1 × (OH⁻ added on the polarisation's positive face and H⁺ added on its negative one)", "r²SCAN+rVV10": 103.0}]}]}